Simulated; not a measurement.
{"material": "amorphous SiO₂/largely crystalline HfO₂ with an oxide layer of B, at 10.9×10¹⁴ cations/cm²", "family": "thinner and thicker dipole layers between amorphous silica and largely crystalline hafnia", "design": {"dopant": "B", "codopant": null, "share": 50, "cations": 12}, "added_cations_1e14_per_cm2": {"B": 10.88}, "method": "Learned potentials made this structure. NEP89 quenched the two films, and PET-MAD relaxed them, and then, with every mass set to 25 u, melted the middle of the stack at 5000 K, held it at 3200 K for 4.5 ps, cooled it to 1400 K in 9 ps and then to 100 K, and relaxed it. r²SCAN at 500 eV (PAW, Γ point, dipole correction) then relaxed it for up to 12 steps, towards 0.12 eV/Å. Atoms tagged 0 stayed where the potentials put them, and those tagged 2 moved as one body. The undoped stacks' and crystalline oxides' values were calculated beforehand in the DFT code, with the same PAW files. A threshold shift is the vacuum step of a blank, which is the same stack with a layer of HfO₂, less this stack's. The blank's layer has as many cations as this one. What HSE06 adds to the blank is taken from a blank with eight. No cell was tested for whether bonds still join the silica to the hafnia.", "check_against_measurements": "At this dose the method failed its check. With La, Al and Y, mean shifts from the blank were 0.37 V off, where predicting no shift gives 0.29, though the three came out in the measured order. From the stack with no layer, which wasn't the check's zero, they were 0.20 V off. The measured values were interpolated or scaled from other doses, and the other elements and quantities are unchecked at this one. No measured shift was compared for B.", "limits": "There is no silicon channel, gate metal or fixed charge, and the layer was put at the interface by hand. The potentials have no explicit long-range electrostatics. PET-MAD's energies favour large dipoles more than r²SCAN's do, so it probably exaggerates differences between layers. The slab's free faces can set its gap. The melt's height is fixed by an assumed volume for each oxide, which the added thickness mostly repeats.", "note": "This is one small glass. Its step scatters from glass to glass by 0.6 to 1.2 V, depending on the layer, so only the mean of many is a prediction. A state's shares are as the DFT code divides it among the atoms, and another division would give other shares.", "zero_of_the_shifts": "The blank only adds HfO₂ to HfO₂, which should shift nothing, yet its vacuum step lies 0.41 ± 0.05 V from that of the stack with no layer, for an unknown cause. So the zero of these shifts is unsure by about that much, and those from the blank were mostly more negative than the measured ones. This layer's mean shift is negative from the blank and positive from the stack with no layer, so the calculation doesn't show which way it moves a threshold.", "threshold_shift_of_all_cells_V": {"mean": -0.184, "standard_error": 0.105, "cells": 127, "mean_from_the_stack_with_no_layer": 0.22}, "r2SCAN": {"vacuum_step_hafnia_less_silica_eV": -1.499, "slab_gap_eV": 3.474, "highest_filled_state_shares": {"Si": 0.0, "O": 0.94, "Hf": 0.02, "B": 0.03}, "lowest_empty_state_shares": {"Si": 0.0, "O": 0.41, "Hf": 0.59, "B": 0.0}, "threshold_shift_V": 0.857, "largest_force_left_eV_per_angstrom": 0.095, "dopants": {"B": {"effective_coordination_number": 3.04, "oxygen_bond_angstrom": 1.374, "share_of_its_oxygens_on_Si": 0.36, "share_of_its_oxygens_on_Hf": 0.39}}, "Si_O_Si_bridges": 43, "oxygens_on_one_Si": 10, "O_O_bonds": 0}, "structure_from_the_learned_potentials": {"cell_angstrom": [10.5, 10.5, 30.0], "elements": "Si Si O O Si O Si O Si Si O O O O O O Si O O Si O O Si O O O O O Si O O O O Si O O Si Si O O Si O Si Si O O Si Si O O O O O O Si O O O O O O O Si O O Si O Si Si O O Si O O O O O O Hf O Hf O O O Hf O O O O O O O Hf O O Hf O O O Hf O Hf Hf Hf Hf O Hf O Hf Hf O Hf O O O O O Hf O O Hf Hf O O Hf Hf O O O O O O O O O Hf Hf O O O Hf O Hf Hf O O O O O O O B B O B B O O O O B O B B O B O O B B B O B O", "tags": "010100001110000111011110010011111110011000011100010101100011100111101110222111122111211111221222111121221221211221212112212121111211122211211112111111111111111111111111111111", "positions_angstrom": [[4.026, 0.804, 6.168], [8.727, 4.796, 10.482], [7.85, 9.579, 5.322], [8.018, 6.147, 9.908], [6.425, 9.243, 6.079], [7.815, 1.216, 8.536], [9.622, 6.257, 5.997], [5.628, 2.714, 8.815], [4.735, 7.628, 10.944], [3.002, 2.468, 10.82], [1.27, 5.386, 11.861], [0.784, 2.546, 5.477], [5.471, 4.987, 5.528], [0.204, 5.222, 5.297], [9.85, 6.064, 7.616], [5.744, 7.59, 9.662], [7.029, 2.249, 9.513], [1.922, 9.705, 9.283], [6.724, 6.075, 7.589], [6.585, 6.294, 9.177], [10.165, 4.616, 9.757], [3.567, 3.81, 10.153], [1.32, 4.054, 12.785], [9.876, 7.841, 5.65], [8.093, 5.905, 5.488], [3.918, 9.026, 10.892], [2.8, 4.302, 5.416], [1.184, 4.244, 7.49], [6.994, 7.457, 13.095], [6.711, 1.508, 10.897], [1.635, 6.108, 9.25], [2.268, 1.737, 9.589], [8.382, 3.485, 16.415], [4.731, 4.027, 9.083], [5.695, 5.092, 9.76], [3.598, 0.368, 7.701], [8.024, 10.09, 8.445], [2.012, 6.374, 10.813], [5.605, 7.53, 12.287], [4.524, 2.376, 6.012], [1.084, 0.961, 5.78], [5.212, 10.276, 5.695], [9.383, 9.387, 5.892], [8.522, 9.328, 11.446], [8.851, 4.892, 12.102], [4.151, 1.717, 11.67], [1.238, 4.073, 5.878], [2.177, 0.593, 8.49], [4.113, 4.438, 7.669], [6.045, 1.571, 13.442], [6.049, 7.687, 5.681], [3.628, 6.432, 10.958], [2.629, 0.649, 5.299], [8.049, 9.424, 9.908], [7.233, 1.307, 12.399], [6.734, 9.429, 7.682], [9.28, 9.691, 7.497], [1.032, 0.646, 7.368], [7.927, 3.513, 9.918], [1.943, 2.872, 11.917], [1.522, 7.877, 11.14], [10.432, 10.447, 5.198], [4.257, 4.004, 6.111], [10.393, 9.981, 15.839], [7.299, 5.942, 13.553], [2.319, 9.24, 10.764], [10.056, 9.832, 11.341], [0.467, 5.274, 8.51], [4.466, 1.879, 13.267], [8.246, 7.892, 12.13], [1.794, 10.303, 11.872], [6.55, 6.152, 5.995], [5.456, 9.85, 23.99], [7.921, 8.43, 22.647], [2.906, 9.973, 24.103], [1.448, 3.122, 20.404], [3.37, 1.486, 19.106], [10.444, 1.148, 21.946], [1.391, 1.412, 19.125], [10.429, 10.001, 24.146], [9.757, 1.427, 23.793], [6.94, 6.567, 20.558], [0.232, 8.354, 22.094], [6.776, 4.977, 18.474], [9.524, 4.764, 23.66], [1.577, 6.544, 20.394], [5.527, 9.414, 16.14], [8.498, 2.269, 12.703], [6.99, 0.034, 20.52], [0.224, 4.802, 22.041], [3.017, 6.631, 24.03], [7.945, 4.579, 22.476], [5.441, 1.582, 20.082], [0.521, 3.09, 23.939], [8.39, 6.456, 24.121], [6.677, 10.035, 22.42], [4.89, 10.034, 19.215], [1.809, 9.965, 20.414], [5.328, 5.15, 21.976], [3.711, 8.711, 20.099], [5.485, 1.374, 22.184], [6.345, 10.139, 17.797], [4.16, 8.313, 23.541], [1.85, 3.086, 22.414], [3.952, 2.868, 17.749], [2.673, 8.34, 22.127], [1.562, 10.036, 22.496], [4.037, 1.695, 16.183], [4.212, 1.127, 23.794], [8.808, 0.976, 20.334], [4.026, 4.947, 18.068], [9.582, 8.106, 23.698], [0.33, 6.516, 24.002], [5.112, 8.72, 21.761], [2.751, 4.878, 22.186], [0.17, 3.97, 16.126], [5.738, 1.817, 24.801], [5.312, 5.315, 19.849], [7.793, 9.783, 16.066], [8.608, 3.036, 24.502], [6.886, 6.405, 22.603], [0.386, 4.91, 19.905], [7.996, 0.946, 23.072], [0.83, 10.344, 17.864], [4.28, 5.014, 23.695], [8.171, 6.626, 18.983], [6.832, 8.354, 14.407], [7.439, 8.499, 18.299], [9.087, 4.796, 14.532], [3.437, 3.091, 23.864], [1.158, 4.955, 18.062], [4.408, 7.016, 19.672], [9.88, 2.201, 19.161], [5.509, 6.843, 23.977], [2.69, 1.222, 22.272], [1.644, 6.54, 22.432], [7.934, 3.178, 18.321], [9.638, 6.737, 20.305], [5.969, 4.369, 24.481], [4.687, 3.398, 19.945], [9.258, 9.622, 17.539], [3.702, 4.512, 15.9], [0.496, 8.218, 19.694], [6.798, 2.884, 23.562], [4.236, 3.388, 13.861], [9.803, 1.316, 14.444], [1.77, 2.77, 17.538], [9.921, 7.765, 18.013], [7.713, 10.28, 12.472], [5.894, 1.936, 18.074], [2.17, 4.522, 14.092], [9.358, 4.098, 15.696], [2.446, 7.868, 17.199], [3.111, 6.752, 16.695], [10.301, 0.066, 14.591], [0.98, 3.913, 17.219], [8.12, 0.739, 18.213], [0.256, 9.804, 13.584], [7.357, 2.518, 20.259], [2.035, 0.496, 15.831], [1.311, 9.991, 16.472], [3.529, 0.838, 14.054], [3.37, 4.151, 14.585], [3.218, 0.954, 15.391], [9.643, 9.767, 19.761], [9.637, 2.255, 13.451], [0.049, 3.228, 13.296], [2.334, 8.174, 18.553], [0.527, 10.005, 12.277], [6.7, 9.172, 15.47], [3.569, 5.516, 16.911], [9.14, 4.714, 18.916], [8.419, 5.173, 13.394], [1.887, 8.695, 16.31]]}, "structure_after_r2SCAN": {"cell_angstrom": [10.5, 10.5, 30.0], "elements": "Si Si O O Si O Si O Si Si O O O O O O Si O O Si O O Si O O O O O Si O O O O Si O O Si Si O O Si O Si Si O O Si Si O O O O O O Si O O O O O O O Si O O Si O Si Si O O Si O O O O O O Hf O Hf O O O Hf O O O O O O O Hf O O Hf O O O Hf O Hf Hf Hf Hf O Hf O Hf Hf O Hf O O O O O Hf O O Hf Hf O O Hf Hf O O O O O O O O O Hf Hf O O O Hf O Hf Hf O O O O O O O B B O B B O O O O B O B B O B O O B B B O B O", "tags": "010100001110000111011110010011111110011000011100010101100011100111101110222111122111211111221222111121221221211221212112212121111211122211211112111111111111111111111111111111", "positions_angstrom": [[4.026, 0.804, 6.168], [8.698, 4.81, 10.461], [7.85, 9.579, 5.322], [7.994, 6.166, 9.894], [6.425, 9.243, 6.079], [7.815, 1.216, 8.536], [9.622, 6.257, 5.997], [5.628, 2.714, 8.815], [4.701, 7.67, 10.928], [2.953, 2.499, 10.82], [1.232, 5.428, 11.872], [0.784, 2.546, 5.477], [5.471, 4.987, 5.528], [0.204, 5.222, 5.297], [9.85, 6.064, 7.616], [5.703, 7.597, 9.643], [7.019, 2.245, 9.514], [1.886, 9.709, 9.27], [6.724, 6.075, 7.589], [6.557, 6.303, 9.172], [10.147, 4.628, 9.756], [3.548, 3.823, 10.147], [1.226, 4.072, 12.758], [9.876, 7.841, 5.65], [8.093, 5.905, 5.488], [3.874, 9.059, 10.862], [2.8, 4.302, 5.416], [1.184, 4.244, 7.49], [6.943, 7.524, 13.1], [6.636, 1.522, 10.894], [1.627, 6.117, 9.256], [2.266, 1.739, 9.584], [8.168, 3.566, 16.427], [4.724, 4.021, 9.085], [5.676, 5.098, 9.763], [3.598, 0.368, 7.701], [8.024, 10.09, 8.445], [1.985, 6.404, 10.821], [5.575, 7.64, 12.27], [4.524, 2.376, 6.012], [1.084, 0.961, 5.78], [5.212, 10.276, 5.695], [9.383, 9.387, 5.892], [8.495, 9.38, 11.467], [8.783, 4.927, 12.079], [4.075, 1.78, 11.721], [1.238, 4.073, 5.878], [2.177, 0.593, 8.49], [4.113, 4.438, 7.669], [5.942, 1.565, 13.469], [6.049, 7.687, 5.681], [3.601, 6.468, 10.982], [2.629, 0.649, 5.299], [8.047, 9.441, 9.919], [7.128, 1.34, 12.408], [6.734, 9.429, 7.682], [9.28, 9.691, 7.497], [1.032, 0.646, 7.368], [7.919, 3.51, 9.91], [1.837, 2.912, 11.857], [1.481, 7.904, 11.136], [10.432, 10.447, 5.198], [4.257, 4.004, 6.111], [10.182, 10.069, 15.828], [7.202, 5.988, 13.504], [2.274, 9.264, 10.758], [10.026, 9.89, 11.383], [0.467, 5.274, 8.51], [4.371, 1.93, 13.317], [8.226, 7.953, 12.172], [1.78, 10.351, 11.851], [6.55, 6.152, 5.995], [5.191, 10.0, 24.002], [7.656, 8.581, 22.659], [2.641, 10.124, 24.115], [1.202, 3.268, 20.417], [3.132, 1.608, 19.15], [10.186, 1.304, 21.96], [1.149, 1.538, 19.153], [10.164, 10.152, 24.158], [9.492, 1.577, 23.805], [6.687, 6.711, 20.568], [-0.035, 8.495, 22.112], [6.534, 5.139, 18.475], [9.26, 4.915, 23.672], [1.31, 6.684, 20.406], [5.336, 9.477, 16.072], [8.351, 2.36, 12.694], [6.74, 0.185, 20.54], [-0.045, 4.95, 22.048], [2.752, 6.781, 24.042], [7.681, 4.729, 22.488], [5.197, 1.691, 20.09], [0.256, 3.24, 23.951], [8.125, 6.607, 24.133], [6.412, 10.185, 22.432], [4.668, 10.138, 19.175], [1.566, 10.105, 20.421], [5.076, 5.276, 21.99], [3.469, 8.86, 20.104], [5.22, 1.525, 22.196], [6.086, 10.318, 17.722], [3.896, 8.463, 23.553], [1.586, 3.236, 22.426], [3.723, 2.988, 17.783], [2.408, 8.49, 22.139], [1.297, 10.187, 22.508], [3.825, 1.754, 16.255], [3.948, 1.277, 23.806], [8.555, 1.123, 20.326], [3.805, 5.087, 18.085], [9.318, 8.256, 23.71], [0.065, 6.667, 24.014], [4.841, 8.908, 21.771], [2.486, 5.028, 22.198], [-0.041, 4.062, 16.155], [5.473, 1.967, 24.814], [5.071, 5.447, 19.856], [7.573, 9.964, 16.043], [8.343, 3.187, 24.514], [6.622, 6.555, 22.615], [0.139, 5.052, 19.912], [7.731, 1.097, 23.084], [0.606, 10.483, 17.858], [4.015, 5.164, 23.707], [7.914, 6.799, 18.982], [6.775, 8.376, 14.446], [7.21, 8.681, 18.285], [8.919, 4.766, 14.494], [3.172, 3.241, 23.876], [0.935, 5.067, 18.083], [4.136, 7.137, 19.77], [9.647, 2.363, 19.175], [5.244, 6.993, 23.989], [2.426, 1.372, 22.284], [1.379, 6.691, 22.444], [7.713, 3.355, 18.339], [9.375, 6.908, 20.301], [5.704, 4.52, 24.493], [4.466, 3.521, 19.936], [9.019, 9.782, 17.532], [3.542, 4.617, 15.914], [0.246, 8.363, 19.685], [6.533, 3.034, 23.574], [4.174, 3.444, 13.921], [9.587, 1.433, 14.477], [1.559, 2.882, 17.561], [9.682, 7.923, 18.012], [7.668, 10.333, 12.481], [5.642, 2.033, 18.082], [2.054, 4.49, 14.093], [9.158, 4.144, 15.701], [2.234, 7.982, 17.201], [2.89, 6.861, 16.682], [10.163, 0.217, 14.608], [0.768, 4.021, 17.244], [7.885, 0.886, 18.223], [0.263, 10.052, 13.612], [7.116, 2.663, 20.249], [1.796, 0.632, 15.817], [1.093, 10.114, 16.474], [3.381, 0.932, 14.099], [3.261, 4.194, 14.606], [3.01, 1.057, 15.419], [9.426, 9.935, 19.756], [9.481, 2.345, 13.451], [-0.053, 3.256, 13.255], [2.111, 8.286, 18.555], [0.513, 10.123, 12.293], [6.538, 9.257, 15.447], [3.37, 5.633, 16.911], [8.905, 4.889, 18.908], [8.307, 5.199, 13.352], [1.704, 8.835, 16.319]]}, "run_times": ["melt and quench of 2 cells with the learned potential PET-MAD, 64 runs (174 atoms): 2,327 to 4,877 s each on 4 vCPUs (AMD EPYC, Intel Xeon).", "r²SCAN relaxation, 128 runs (174 atoms): 106 to 581 s each on 16 vCPUs (AMD EPYC, Intel Xeon).", "HSE06 single point, 4 runs (174 atoms): 406 to 969 s each on 16 vCPUs (AMD EPYC, Intel Xeon)."]}